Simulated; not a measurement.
{"formula": "MgCu8Sn3", "space_group": "P3m1", "property": "orbital make-up of the electronic states", "method": {"name": "r²SCAN, with Löwdin's projections of the states", "program": "our DFT code", "known_error": "In our tests on 61 crystals, our DFT code and VASP agreed within 0.05 eV on a centre and 1 point on a share nine times in ten, but another choice of orbitals often changes a share by 10 to 60% of itself, and typically moves a centre by 0.1 eV, or by 0.3 for an early metal's d and 0.7 for a metal's p."}, "notes": ["Our DFT code projects the states on free atoms' orbitals, made orthogonal by Löwdin's method, and our own script averages over energy, so counts and shares are approximate.", "A shell's centre is the mean energy of the middle 80% of its filled states, over all its element's atoms, and its marks are the means around their 10% and 90% points. Its count includes its share of the bonds, so a formally empty shell has one too.", "Energies are from the Fermi level, and states are counted down to −12 eV, or −17 for Sn 5s and Sn 5p. A shell may have gaps between its marks, so its centre is a mean and needn't be a level. Weight in a distant band can pull a mark far out, and the centre too.", "Densities of states are of both spins, and are converged to about 5%, except beside narrow peaks and in dips. Those at the Fermi level are averaged over about 0.1 eV, so beside a steep edge they take in its tail.", "The rest of the states lies in shells that aren't named, such as most elements' outer s, or in no orbital, as between the atoms. Most metals' empty p shells aren't projected on, so their neighbours' counts and shares take in part of that weight.", "These states are calculated without spin–orbit coupling, which would split Sn 5p.", "The remaining notes are on the crystal's structure and ground state.", "r²SCAN puts grey tin, the reference for Sn, about 0.1 eV per atom too far below white tin, the metal (against the real difference in Mehl et al., arXiv:2010.07168). So a metal's formation energy can be about 0.1 eV too high for each Sn atom, as our fit to measured intermetallics also finds, with a wide scatter. That changes its energy above the hull only where elemental Sn is a competing phase."], "structure": {"cell": {"a": 5.026, "c": 8.137}, "sites": [["Mg", "1a", 0, 0, 0], ["Cu", "1b", "1/3", "2/3", 0.0535], ["Cu", "1b", "1/3", "2/3", 0.5513], ["Cu", "3d", 0.1648, 0.8352, 0.3031], ["Cu", "3d", 0.5002, 0.4998, 0.8038], ["Sn", "1a", 0, 0, 0.6277], ["Sn", "1c", "2/3", "1/3", 0.0973], ["Sn", "1c", "2/3", "1/3", 0.4925]], "relaxed_in": "r²SCAN", "starting_structure": "a calculated one from the Alexandria database"}, "values": {"filled_shells": {"Cu 3d": {"electrons_per_atom": 9.8, "centre_eV": -3.29, "lower_mark_eV": -4.6, "upper_mark_eV": -2.1}, "Sn 5s": {"electrons_per_atom": 1.6, "centre_eV": -7.36, "lower_mark_eV": -10.7, "upper_mark_eV": -1.5}, "Sn 5p": {"electrons_per_atom": 3.1, "centre_eV": -4.11, "lower_mark_eV": -7.8, "upper_mark_eV": -0.9}}, "states_at_the_fermi_level_per_eV_per_atom": 0.27, "mean_states_per_eV_per_atom_in_ranges_from_the_fermi_level": {"−1.5 to 0 eV": 0.35, "−0.3 to 0 eV": 0.26, "0 to 0.3 eV": 0.27, "0 to 1.5 eV": 0.28}, "shares_at_the_fermi_level_percent": {"Sn 5p": 33, "Cu 3d": 18, "Sn 5s": 11, "the rest": 38}, "states_at_the_fermi_level_per_eV_per_atom_of_its_element": {"Cu 3d": 0.075, "Sn 5s": 0.12, "Sn 5p": 0.36}}, "ground_state": {"method": "r²SCAN", "program": "our DFT code", "energy_above_hull_meV_per_atom": 80, "magnetic_order": "none"}, "notes_on_the_results": {"notes": ["Within 1.5 eV of the Fermi level the density of states, per eV and atom and averaged over about 0.1 eV, is highest (0.62) at the lower end of that range. Within 1.5 eV of the Fermi level it is lowest (0.23) at −0.40 eV."]}, "run_times": {"this_property": ["Our DFT code, r²SCAN single point with density of states (12 atoms, 320 k-points, 1,800-point k-mesh for the density of states): 42 s on 16 vCPUs (AMD EPYC)."]}}